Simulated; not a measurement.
{"material": "AlN with Zn on 25% of the cation sites and Si on 25% of the cation sites, stress-free", "wanted": "its permittivity, stiffness and piezoelectric constants", "series": ["AlN with 12 X on cation sites and 12 Si on cation sites, in a cell of 48 formula units, stress-free: the element X changes", "AlN with 12 Zn on cation sites and 12 X on cation sites, in a cell of 48 formula units, stress-free: the element X changes", "AlN with n Zn on cation sites and n Si on cation sites, in a cell of 48 formula units, stress-free: the number n changes"], "method": "Plane-wave PAW DFT in our DFT code, at 0 K, in a neutral periodic cell of 48 formula units, Al24Zn12Si12N48, with a smooth cutoff centred at 570 eV (510 in HSE06). Structures were searched with the learned potential PET-MAD, and relaxed on the forces of r²SCAN+rVV10. The cations are in one fixed quasi-random arrangement. The cell's a and c are relaxed, and it keeps its hexagonal shape. Values in r²SCAN, PBEsol, LDA and HSE06 are each relaxed again in that functional, on its own lattice. Gaps are between the last filled and the first empty level on four k-points that include Γ, after a search for lower electronic states. Optical permittivities and Born charges are by perturbation theory, on k-points that our DFT code refines. The ions' harmonic response, the stiffness and the Berry phases are by finite differences on the k-point (¼, ¼, ¼), and in HSE06 on those four points.", "definitions": "Permittivities are relative and at fixed strain, stiffnesses are at fixed field, and piezoelectric constants are the proper ones. All are those of one domain, with no part from moving walls, hopping defects or a change of phase. Axis 3 is c, from a cation to the anion that it bonds along c, and the tensors are averaged about it. d33f = e33/C33 and e31f = e31 − e33·C13/C33 are a clamped film's, kt² = e33²/(e33² + ε₀·ε33·C33), and the sound speed is the longitudinal one at open circuit. The effective polar frequency is that at which one vibration with all the Born charges' strength would give the ions' part of the permittivity. The shifts are means along axis 3, for a field or a strain along it, and linearity is tested only there. Coordinations are Hoppe's effective ones.", "known_errors": ["Mean errors of r²SCAN+rVV10 against measurements at room temperature, with marks that were set beforehand: undoped wurtzites' stiffness, 5% on 15 values (mark 10%); undoped wurtzites' piezoelectric constants, 17% on 6 values (mark 20%); undoped wurtzites' static permittivity, 8% on 5 values (mark 15%); AlScN's stiffness, 5% on 14 values (mark 10%) and 8% on 6 changes with doping (mark 50%); AlScN's piezoelectric constants e, 10% on 11 values (mark 20%) and 22% on 2 changes with doping (mark 50%); AlScN's piezoelectric constants d, 13% on 7 values (mark 30%); d33 in wurtzite alloys other than AlScN, 57% on 4 values (mark 30%), which misses; their gain in d33, 37% on 6 changes with doping (mark 50%); AlN alloys' coupling, 36% on 7 values (mark 30%) and 65% on 2 changes with doping (mark 50%), which misses; AlN alloys' sound speed, 6% on 5 values (mark 7%) and 20% on 3 changes with doping (mark 50%); AlN alloys' static permittivity, 19% on 8 values (mark 20%); wurtzites' optical permittivity, 12% on 11 values (mark 10%) and 37% on 5 changes with doping (mark 50%), which misses.", "For AlN and its alloys alone, the sizes were off by these amounts: static permittivity −35 to +15% (9 values); constants e −13 to +24% (14 values); constants d −22 to +28% (9 values); coupling −4 to +94% (7 values); stiffness −16 to +14% (19 values); optical permittivity −6 to −3% (3 values).", "Most alloys' measured values are films' or resonators', and laboratories differ by up to about half, so that error may not all be the method's. Strained films, GaN's piezoelectric constants and hosts other than AlN, GaN and ZnO weren't checked against measurements.", "Against denser k-meshes, in three alloys, the semilocal permittivities, stiffnesses and e33 moved by 0.2% at most, and the shears' e by under 2%.", "In 8 polar cells VASP, along our DFT code's patterns of shifts, differed on average by 12.6% in the ions' part of ε33, 1.2% in e33 and 0.3% in C33.", "In 12 nitride alloys, the standard deviation between two or three quasi-random arrangements was 0 to 8% in e33, 1 to 12% in d33f and 0 to 5% in ε33."], "phases": {"wurtzite": {"static_permittivity_33": {"r²SCAN+rVV10": 9.86, "r²SCAN": 9.92, "PBEsol": 10.54, "LDA": 10.21, "HSE06": 9.79}, "static_permittivity_11": {"r²SCAN+rVV10": 8.91, "r²SCAN": 8.96, "PBEsol": 9.49, "LDA": 9.22, "HSE06": 8.81}, "optical_permittivity_33": {"r²SCAN+rVV10": 4.78, "r²SCAN": 4.76, "PBEsol": 5.23, "LDA": 5.12, "HSE06": 4.61}, "optical_permittivity_11": {"r²SCAN+rVV10": 4.61, "r²SCAN": 4.59, "PBEsol": 5.03, "LDA": 4.92, "HSE06": 4.46}, "e33_C_per_m2": {"r²SCAN+rVV10": 1.09, "r²SCAN": 1.04, "PBEsol": 1.15, "LDA": 1.2, "HSE06": 1.1}, "e31_C_per_m2": {"r²SCAN+rVV10": -0.47, "r²SCAN": -0.44, "PBEsol": -0.5, "LDA": -0.53, "HSE06": -0.46}, "e15_C_per_m2": {"r²SCAN+rVV10": -0.3, "r²SCAN": -0.28, "PBEsol": -0.33, "LDA": -0.35, "HSE06": -0.3}, "d33_pm_per_V": {"r²SCAN+rVV10": 3.6, "r²SCAN": 3.5, "PBEsol": 4.2, "LDA": 4.2, "HSE06": 3.7}, "d31_pm_per_V": {"r²SCAN+rVV10": -1.7, "r²SCAN": -1.6, "PBEsol": -1.9, "LDA": -1.9, "HSE06": -1.7}, "d15_pm_per_V": {"r²SCAN+rVV10": -2.8, "r²SCAN": -2.6, "PBEsol": -3.4, "LDA": -3.5, "HSE06": -2.8}, "d33f_pm_per_V": {"r²SCAN+rVV10": 2.74, "r²SCAN": 2.63, "PBEsol": 3.07, "LDA": 3.04, "HSE06": 2.82}, "e31f_C_per_m2": {"r²SCAN+rVV10": -0.76, "r²SCAN": -0.71, "PBEsol": -0.82, "LDA": -0.87, "HSE06": -0.76}, "thickness_coupling_kt2_percent": {"r²SCAN+rVV10": 3.3, "r²SCAN": 3.0, "PBEsol": 3.6, "LDA": 3.9, "HSE06": 3.5}, "C33_GPa": {"r²SCAN+rVV10": 398, "r²SCAN": 395, "PBEsol": 373, "LDA": 395, "HSE06": 392}, "C11_GPa": {"r²SCAN+rVV10": 377, "r²SCAN": 374, "PBEsol": 352, "LDA": 372, "HSE06": 375}, "C12_GPa": {"r²SCAN+rVV10": 136, "r²SCAN": 133, "PBEsol": 132, "LDA": 141, "HSE06": 134}, "C13_GPa": {"r²SCAN+rVV10": 108, "r²SCAN": 105, "PBEsol": 106, "LDA": 113, "HSE06": 107}, "C44_GPa": {"r²SCAN+rVV10": 107, "r²SCAN": 107, "PBEsol": 97, "LDA": 102, "HSE06": 108}, "sound_speed_along_c_km_per_s": {"r²SCAN+rVV10": 10.06, "r²SCAN": 10.03, "PBEsol": 9.78, "LDA": 9.96, "HSE06": 10.0}, "gap_eV": {"r²SCAN+rVV10": 2.74, "r²SCAN": 2.75, "PBEsol": 2.21, "LDA": 2.44, "HSE06": 3.65}, "lattice_constants_A": {"r²SCAN+rVV10": [3.095, 5.005], "r²SCAN": [3.1, 5.012], "PBEsol": [3.101, 5.015], "LDA": [3.074, 4.975], "HSE06": [3.101, 5.003]}, "what_explains_them_in_r²SCAN+rVV10": {"c_over_a": 1.617, "mean_u": 0.378, "least_and_most_buckling_of_a_column_A": [0.5, 0.77], "volume_per_cation_site_A3": 20.76, "density_g_per_cm3": 4.068, "by_element": {"Al": {"coordination": 3.9, "bond_A": 1.881, "bader_charge_e": 2.5, "born_charge_11_33_e": [2.63, 2.76], "shift_against_N_pm_per_MV_per_cm": 0.23, "shift_against_N_pm_per_percent_of_strain": 0.9}, "Zn": {"coordination": 3.9, "bond_A": 2.007, "bader_charge_e": 1.12, "born_charge_11_33_e": [1.81, 1.96], "shift_against_N_pm_per_MV_per_cm": 0.24, "shift_against_N_pm_per_percent_of_strain": 1.19}, "Si": {"coordination": 3.8, "bond_A": 1.758, "bader_charge_e": 3.15, "born_charge_11_33_e": [3.14, 3.21], "shift_against_N_pm_per_MV_per_cm": 0.18, "shift_against_N_pm_per_percent_of_strain": 0.45}, "N": {"coordination": 3.6, "bond_A": 1.855, "bader_charge_e": -2.32, "born_charge_11_33_e": [-2.55, -2.67]}}, "largest_shear_stress_that_the_held_shape_leaves_GPa": 0.4, "effective_polar_frequency_11_33_per_cm": [621, 596], "ions'_part_of_the_permittivity_33": {"linear": 5.08, "between fields of ±1 MV/cm": 5.08}, "with_the_ions_clamped": {"e33_C_per_m2": -0.62, "C33_GPa": 500}, "ions'_part_of_e33_C_per_m2": {"linear": 1.71, "between strains of ±0.5%": 1.71}}}}, "changes": {"from": "AlN, stress-free", "the wurtzite phase's static permittivity along c": {"r²SCAN+rVV10": 0.71, "r²SCAN": 0.75, "PBEsol": 0.75, "LDA": 0.68, "HSE06": 0.64, "methods_agree_on_the_sign": "yes"}, "the wurtzite phase's e33, in C/m²": {"r²SCAN+rVV10": -0.42, "r²SCAN": -0.42, "PBEsol": -0.44, "LDA": -0.44, "HSE06": -0.43, "methods_agree_on_the_sign": "yes"}, "the wurtzite phase's d33 with its plane clamped, in pm/V": {"r²SCAN+rVV10": -1.18, "r²SCAN": -1.18, "PBEsol": -1.41, "LDA": -1.39, "HSE06": -1.2, "methods_agree_on_the_sign": "yes"}, "the wurtzite phase's thickness coupling kt², in %": {"r²SCAN+rVV10": -3.5, "r²SCAN": -3.4, "PBEsol": -4.0, "LDA": -4.0, "HSE06": -3.6, "methods_agree_on_the_sign": "yes"}, "the wurtzite phase's C33, in GPa": {"r²SCAN+rVV10": 14, "r²SCAN": 11, "PBEsol": 19, "LDA": 24, "HSE06": 11, "methods_agree_on_the_sign": "yes"}}, "r²SCAN+rVV10_structure_of_the_wurtzite_phase": {"cell_A": [[9.286, 0.0, 0.0], [0.0, 10.723, 0.0], [0.0, 0.0, 10.009]], "fractional_positions": {"Al": "0.9982 0.9952 0.9977; 0.1695 0.2484 0.9991; 0.0005 0.9999 0.5022; 0.1692 0.2492 0.5039; 0.0000 0.1665 0.7481; 0.1649 0.4160 0.7461; 0.9966 0.6664 0.2462; 0.0041 0.5020 0.5031; 0.0019 0.6671 0.7497; 0.3289 0.1632 0.2468; 0.4979 0.4169 0.2499; 0.4948 0.2491 0.5005; 0.5007 0.9231 0.2504; 0.5012 0.9145 0.7504; 0.8354 0.2502 0.9984; 0.6663 0.9998 0.4993; 0.8364 0.2486 0.5007; 0.6661 0.1683 0.7503; 0.8339 0.4178 0.7479; 0.6661 0.4994 0.9997; 0.8303 0.9216 0.2542; 0.6640 0.4994 0.5025; 0.8352 0.7559 0.4998; 0.6658 0.6683 0.7481", "Zn": "0.0064 0.1611 0.2512; 0.1687 0.4135 0.2511; 0.1640 0.9212 0.2484; 0.1682 0.9141 0.7524; 0.3340 0.9972 0.9977; 0.3294 0.0023 0.5049; 0.3385 0.1669 0.7511; 0.5034 0.4127 0.7532; 0.3315 0.4969 0.0004; 0.3343 0.6686 0.7478; 0.6675 0.0007 0.9995; 0.8294 0.7535 0.9981", "Si": "0.0017 0.4978 0.9983; 0.1720 0.7468 0.0027; 0.1590 0.7536 0.5025; 0.5029 0.2502 0.0008; 0.4971 0.7477 0.9944; 0.3333 0.6622 0.2466; 0.3320 0.4952 0.5052; 0.5016 0.7544 0.4986; 0.6658 0.1704 0.2506; 0.8308 0.4186 0.2490; 0.6654 0.6673 0.2516; 0.8349 0.9205 0.7490", "N": "0.9842 0.9912 0.1797; 0.1738 0.2485 0.1812; 0.0010 0.1672 0.4505; 0.1743 0.4259 0.4511; 0.9820 0.0005 0.6890; 0.1574 0.2541 0.6892; 0.9996 0.1653 0.9388; 0.1484 0.4175 0.9384; 0.9778 0.4997 0.1784; 0.1755 0.7274 0.1819; 0.0053 0.6685 0.4364; 0.1547 0.9010 0.4467; 0.9960 0.5026 0.6887; 0.1569 0.7391 0.6700; 0.0194 0.6553 0.9452; 0.1547 0.8957 0.9528; 0.3430 0.0001 0.1972; 0.5113 0.2489 0.1876; 0.3329 0.1777 0.4318; 0.4919 0.4249 0.4405; 0.3432 0.9929 0.6974; 0.5151 0.2461 0.6775; 0.3471 0.1811 0.9529; 0.5103 0.4056 0.9581; 0.3458 0.5125 0.2025; 0.5021 0.7406 0.1868; 0.3346 0.6703 0.4346; 0.5127 0.9005 0.4349; 0.3288 0.4963 0.6753; 0.5121 0.7512 0.6685; 0.3342 0.6797 0.9502; 0.5070 0.8944 0.9372; 0.6670 0.0144 0.2038; 0.8105 0.2661 0.1907; 0.6665 0.1707 0.4274; 0.8346 0.4211 0.4261; 0.6761 0.9963 0.6906; 0.8320 0.2531 0.6894; 0.6611 0.1811 0.9404; 0.8416 0.4259 0.9422; 0.6735 0.5080 0.1994; 0.8177 0.7468 0.2049; 0.6556 0.6685 0.4307; 0.8320 0.9181 0.4413; 0.6811 0.5095 0.6837; 0.8338 0.7592 0.6922; 0.6447 0.6614 0.9384; 0.8389 0.9188 0.9198"}}, "run_times": ["one phase's search with PET-MAD, and its r²SCAN+rVV10 relaxations in our DFT code (96 atoms): 139 s on 4 vCPUs (AMD EPYC).", "one phase's search with PET-MAD, and its r²SCAN+rVV10 relaxations in our DFT code (96 atoms): 143 s on 8 vCPUs (AMD EPYC).", "r²SCAN+rVV10 relaxations and responses to fields and strains, for 1 phase, in our DFT code (96 atoms): 1,199 s on 8 vCPUs (AMD EPYC).", "the phases relaxed again in r²SCAN, in our DFT code, with steps from PET-MAD (96 atoms): 80 s on 4 vCPUs (AMD EPYC).", "r²SCAN relaxations and responses to fields and strains, for 1 phase, in our DFT code (96 atoms): 621 s on 8 vCPUs (AMD EPYC).", "the phases relaxed again in PBEsol, in our DFT code, with steps from PET-MAD (96 atoms): 31 s on 4 vCPUs (AMD EPYC).", "PBEsol relaxations and responses to fields and strains, for 1 phase, in our DFT code (96 atoms): 634 s on 8 vCPUs (AMD EPYC).", "the phases relaxed again in LDA, in our DFT code, with steps from PET-MAD (96 atoms): 53 s on 4 vCPUs (AMD EPYC).", "LDA relaxations and responses to fields and strains, for 1 phase, in our DFT code (96 atoms): 475 s on 8 vCPUs (AMD EPYC).", "HSE06 relaxations and responses to fields and strains, for 1 phase, in our DFT code (96 atoms): 125 s on one H200."]}